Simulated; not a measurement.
{"material": "amorphous Si₅₅H₃₃C₁₂ at 1.803 g/cm³", "family": "covalent amorphous films", "design": {"base": "Si", "second": "H", "second_percent": 33, "third": "C", "third_percent": 12, "fourth": null, "fourth_percent": 0, "packing": 82}, "nominal_atomic_percent": {"C": 12.0, "H": 33.0, "Si": 55.0}, "method": "One cell of this glass, which learned potentials quenched from the melt and DFT then relaxed. One cell's values scatter about the glass's. Springs hindered gas molecules from forming while it was hot, and where there is Si they also hinder any O from bonding to C or H. The density is an input. So fast a quench leaves far more dangling bonds than a real film has, and the composition may really crystallise or unmix. VASP then calculated the cells in r²SCAN+rVV10 at one k-point, without spin. A cell counts as relaxed if no force is over 0.15 eV/Å. A learned potential proposes how the ions follow a strain or a field, and directions in which it slides are pinned. That can leave one cell's modulus a fifth too high. The moduli are Voigt's averages, an upper bound. Neighbours are counted within 0.4 Å of the sum of their covalent radii but not across four-membered rings, and their means are over the atoms other than hydrogen. The mean bond length averages each kind of bond's median, and leaves out bonds to hydrogen. The formation energy is from the elements' crystals and molecules, whose runs had their own cutoff and k-meshes, with no correction. The electrons' responses are plain r²SCAN's. The spectrum is of independent electrons on a finer mesh, with the empty bands raised by HSE06's shift. The index is at 633 nm, from ε∞ in a finite field, with that spectrum's dispersion. A defect's absorption can pull a cell's index below √ε∞.", "check_against_measurements": {"summary": "Against measurements on deposited films, at their measured densities, this method's mean error, and its root-mean-square error in a change, were: Young's modulus 15% high and 31% (9 cases, and 4 with no value); index 31% high and 76% (10 cases, and 7 with no value); dielectric constant κ 4% low and 23% (13 cases, and 1 with no value). Over amorphous materials of all sorts, they were 1% high and 2% for 50 bond lengths, and 1% high and 13% for 53 coordination numbers. The index did no better than predicting no change. No formation energy or thermal conductivity was compared.", "properties": {"Young's modulus": {"bar": "missed, with an error in a change of 31%, against a bar of 22% and 143% for predicting no change", "least_change_taken_as_resolved": "37%"}, "dielectric constant κ": {"bar": "missed, with an error in a change of 23%, against a bar of 15% and 40% for predicting no change", "least_change_taken_as_resolved": "27%"}, "mean bond length": {"bar": "missed, with an error in a change of 2.7% among films, against a bar of 2% and 22% for predicting no change", "least_change_taken_as_resolved": "4%"}, "mean coordination number": {"bar": "missed, with an error in a change of 13% (15% among films), against a bar of 10% and 69% for predicting no change", "least_change_taken_as_resolved": "17%"}}, "failed": {"refractive index": "an error in a change of 76%, against a bar of 3.5% and 18% for predicting no change"}}, "caution": "Some of these results are doubtful; see the notes after them.", "atoms_in_the_cell": {"C": 15, "H": 42, "Si": 70}, "density_g_per_cm3": 1.803, "youngs_modulus_gpa": 65.551, "mean_coordination": 3.882, "mean_bond_length_angstrom": 2.311, "formation_energy_ev_per_atom": 0.172, "pressure_gpa": -2.621, "bulk_modulus_gpa": 37.763, "shear_modulus_gpa": 27.072, "hse06_gap_between_levels_at_gamma_ev": 0.273, "failures": ["It gave no response to a field. Its gap in r²SCAN is under 0.25 eV, which is too narrow for a finite field."], "structure_from_the_learned_potential": {"cubic_cell_side_angstrom": 12.632, "positions_angstrom": {"C": [[6.263, 4.204, 2.664], [5.555, 6.951, 8.095], [6.004, 0.426, 9.328], [4.774, 5.897, 0.648], [4.422, 6.703, 3.545], [6.017, 2.803, 2.17], [5.073, 8.726, 11.366], [7.323, 0.302, 0.009], [4.979, 4.881, 12.159], [5.198, 7.102, 4.584], [4.95, 9.747, 10.251], [6.446, 6.49, 5.181], [6.791, 11.556, 0.331], [7.498, 4.62, 3.053], [5.443, 5.472, 8.411]], "H": [[4.1, 8.294, 11.61], [6.115, 1.473, 9.057], [5.775, 2.146, 3.016], [4.456, 9.324, 9.375], [3.319, 10.968, 0.261], [4.663, 2.932, 7.942], [6.883, 2.382, 1.66], [7.915, 10.656, 10.696], [4.903, 8.032, 5.079], [4.455, 0.447, 0.487], [5.889, 4.295, 12.302], [8.173, 2.39, 10.02], [6.522, 1.038, 12.567], [6.255, 11.55, 1.286], [5.778, 7.52, 8.999], [5.077, 5.393, 11.201], [5.301, 4.881, 7.507], [4.593, 5.26, 9.064], [5.469, 9.167, 12.28], [6.332, 5.088, 8.918], [6.663, 1.68, 6.122], [3.213, 2.969, 1.16], [3.129, 0.353, 10.064], [2.204, 1.878, 11.381], [3.868, 6.484, 0.458], [7.548, 5.987, 12.477], [6.388, 8.496, 1.618], [4.143, 4.185, 12.075], [5.594, 6.62, 0.648], [4.353, 10.607, 10.563], [8.019, 0.653, 0.772], [5.167, 2.744, 1.492], [6.987, 12.619, 9.487], [5.425, 0.348, 10.246], [6.101, 11.21, 12.196], [7.595, 10.823, 0.414], [7.853, 0.316, 11.69], [5.923, 10.123, 9.93], [6.273, 5.428, 5.401], [4.604, 7.337, 7.707], [5.738, 7.902, 11.096], [5.495, 12.524, 8.527]], "Si": [[9.307, 0.482, 7.508], [7.633, 10.015, 4.364], [1.015, 4.529, 0.451], [2.86, 12.523, 3.071], [10.035, 6.808, 4.589], [0.017, 2.365, 0.693], [1.311, 10.065, 10.354], [6.99, 12.232, 3.769], [9.018, 3.682, 7.124], [11.761, 4.975, 9.786], [8.687, 1.196, 3.703], [1.76, 6.037, 6.59], [7.498, 8.437, 2.615], [12.236, 8.567, 9.795], [1.271, 5.492, 10.767], [0.212, 12.093, 10.908], [0.133, 0.92, 9.003], [11.98, 8.511, 7.411], [8.141, 1.781, 5.946], [1.301, 8.107, 1.281], [7.806, 6.339, 3.819], [1.454, 5.785, 4.236], [1.223, 11.021, 3.953], [10.717, 1.86, 12.104], [3.215, 2.722, 7.691], [1.306, 7.88, 11.369], [8.787, 6.01, 7.804], [2.504, 0.838, 8.804], [11.589, 0.912, 6.904], [2.652, 9.396, 4.901], [2.734, 7.568, 3.33], [8.927, 10.79, 7.753], [10.779, 10.17, 6.286], [1.938, 10.119, 8.15], [9.699, 9.089, 1.976], [10.668, 12.002, 11.803], [10.841, 11.101, 1.437], [11.188, 3.215, 6.266], [3.087, 1.429, 5.64], [8.962, 5.578, 12.264], [9.876, 9.134, 4.371], [11.055, 3.655, 3.903], [10.797, 0.084, 3.289], [1.584, 8.362, 6.721], [1.509, 0.899, 12.27], [4.529, 10.658, 5.988], [2.818, 11.951, 7.052], [9.637, 6.132, 10.052], [9.331, 3.422, 0.493], [11.357, 2.634, 9.999], [12.339, 4.893, 7.445], [0.273, 10.078, 2.028], [1.963, 2.0, 3.62], [12.308, 1.925, 2.958], [2.673, 3.908, 2.231], [6.919, 7.318, 6.858], [2.021, 4.667, 8.426], [4.672, 5.242, 2.418], [11.958, 11.913, 5.212], [8.95, 3.395, 2.789], [10.787, 6.606, 6.802], [4.772, 12.526, 4.54], [12.338, 6.368, 1.239], [10.186, 8.351, 10.825], [9.318, 10.51, 10.232], [3.188, 12.36, 0.775], [9.262, 2.303, 8.999], [10.379, 7.4, 0.404], [11.866, 5.809, 3.477], [6.886, 9.75, 6.57]]}}, "structure_relaxed_by_dft": {"cubic_cell_side_angstrom": 12.632, "positions_angstrom": {"C": [[6.234, 4.192, 2.672], [5.54, 6.943, 8.1], [6.036, 0.399, 9.331], [4.81, 5.963, 0.65], [4.411, 6.706, 3.532], [5.927, 2.785, 2.234], [5.143, 8.688, 11.296], [7.295, 0.175, 0.131], [5.004, 4.985, 12.124], [5.2, 7.11, 4.568], [5.039, 9.771, 10.232], [6.441, 6.481, 5.181], [6.722, 11.425, 0.375], [7.488, 4.599, 3.038], [5.442, 5.468, 8.448]], "H": [[4.181, 8.185, 11.44], [6.102, 1.417, 8.944], [5.243, 2.319, 2.965], [4.574, 9.392, 9.316], [3.271, 10.927, 0.255], [4.639, 3.037, 7.872], [6.803, 2.147, 2.134], [7.901, 10.688, 10.746], [4.918, 8.052, 5.052], [4.448, 0.396, 0.448], [5.911, 4.383, 12.245], [8.217, 2.368, 10.032], [6.516, 0.942, 0.114], [6.175, 11.374, 1.326], [5.719, 7.545, 8.994], [5.101, 5.533, 11.182], [5.381, 4.854, 7.546], [4.554, 5.246, 9.052], [5.442, 9.098, 12.264], [6.31, 5.123, 9.023], [6.633, 1.737, 6.135], [3.309, 2.866, 1.022], [3.162, 0.428, 10.048], [2.253, 1.883, 11.407], [3.902, 6.565, 0.489], [7.608, 6.119, 12.469], [6.488, 8.461, 1.599], [4.159, 4.295, 12.021], [5.638, 6.683, 0.676], [4.426, 10.612, 10.574], [8.015, 0.459, 0.907], [5.394, 2.763, 1.279], [7.041, 12.631, 9.471], [5.519, 0.405, 10.291], [6.022, 11.152, 12.215], [7.505, 10.661, 0.409], [7.813, 0.232, 11.801], [6.021, 10.172, 9.962], [6.245, 5.421, 5.415], [4.595, 7.307, 7.667], [5.878, 7.919, 11.036], [5.492, 12.401, 8.624]], "Si": [[9.309, 0.498, 7.491], [7.609, 10.014, 4.376], [0.999, 4.502, 0.423], [2.839, 12.519, 3.061], [10.028, 6.819, 4.591], [12.61, 2.339, 0.673], [1.391, 10.127, 10.34], [7.005, 12.251, 3.88], [9.037, 3.695, 7.138], [11.756, 4.977, 9.769], [8.7, 1.235, 3.711], [1.724, 6.072, 6.564], [7.569, 8.411, 2.626], [12.254, 8.643, 9.774], [1.27, 5.494, 10.731], [0.213, 12.121, 10.88], [0.147, 0.966, 8.988], [11.988, 8.511, 7.397], [8.115, 1.823, 5.954], [1.276, 8.103, 1.309], [7.81, 6.305, 3.828], [1.476, 5.702, 4.235], [1.221, 11.005, 3.971], [10.655, 1.923, 12.123], [3.202, 2.754, 7.628], [1.311, 7.903, 11.325], [8.814, 6.021, 7.814], [2.521, 0.892, 8.791], [11.591, 0.929, 6.885], [2.673, 9.386, 4.913], [2.705, 7.554, 3.359], [8.927, 10.808, 7.777], [10.779, 10.183, 6.322], [1.845, 10.181, 8.108], [9.796, 9.104, 2.001], [10.664, 12.072, 11.789], [10.82, 11.157, 1.422], [11.182, 3.213, 6.208], [3.082, 1.451, 5.592], [8.989, 5.566, 12.293], [9.866, 9.167, 4.408], [11.014, 3.665, 3.846], [10.802, 0.111, 3.304], [1.593, 8.384, 6.722], [1.505, 0.913, 12.268], [4.517, 10.629, 6.027], [2.789, 12.029, 7.027], [9.664, 6.18, 10.073], [8.877, 3.288, 0.308], [11.383, 2.646, 10.033], [12.316, 4.859, 7.424], [0.144, 9.978, 2.136], [1.977, 2.034, 3.552], [12.316, 1.946, 2.953], [2.736, 3.816, 2.062], [6.919, 7.296, 6.867], [2.009, 4.694, 8.38], [4.664, 5.242, 2.392], [11.968, 11.914, 5.214], [8.929, 3.378, 2.68], [10.814, 6.601, 6.784], [4.769, 12.501, 4.569], [12.359, 6.343, 1.26], [10.23, 8.406, 10.853], [9.306, 10.539, 10.28], [3.173, 12.329, 0.76], [9.299, 2.298, 9.002], [10.414, 7.393, 0.413], [11.873, 5.815, 3.503], [6.879, 9.722, 6.58]]}}, "notes_on_the_results": {"known_limit": "A later test found that the cells of amorphous Si₅₅H₃₃C₁₂ at 1.803 g/cm³ (a packing of 82) have partly unmixed. On average, Si is 95% of the atoms in a cell's richer half and 26% in the other, where a random mix would give about 62% and 48%. The means over the cells may therefore depend on their size, and needn't be a uniform film's. "}, "run_times": ["melt and quenches on learned NEPs in LAMMPS, and an anneal on PET-MAD-S 1.6, 6 runs (127 to 133 atoms): 5,461 to 6,520 s each on 4 vCPUs (AMD EPYC).", "r²SCAN+rVV10 relaxation in VASP, 6 runs (127 to 133 atoms): 560 to 2,301 s each on 16 vCPUs (AMD EPYC, Intel Xeon).", "r²SCAN response to a field in VASP, with no result, 3 runs: 75 to 118 s each on 16 vCPUs (AMD EPYC, Intel Xeon).", "r²SCAN+rVV10 elastic constants in VASP, 6 runs (127 to 133 atoms): 849 to 2,560 s each on 16 vCPUs (AMD EPYC, Intel Xeon).", "HSE06 levels in VASP, 4 runs (127 to 133 atoms): 121 to 792 s each on 16 vCPUs (AMD EPYC).", "r²SCAN optical spectrum in VASP, 4 runs (127 to 133 atoms): 555 to 1,200 s each on 16 vCPUs (AMD EPYC, Intel Xeon).", "r²SCAN response to a field in VASP (127 atoms): 2,086 s on 16 vCPUs (AMD EPYC).", "r²SCAN+rVV10 force constants in VASP (127 atoms): 851 s on 16 vCPUs (AMD EPYC)."]}